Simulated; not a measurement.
{"formula": "AgTaS3", "space_group": "Cmcm", "property": "point defect", "of": {"defect": "Ta vacancy"}, "method": {"name": "HSE06 supercell at one k-point, with the atoms held where r²SCAN left them after a search in PBEsol, and corrected for its size", "program": "VASP 6.6.1, with our DFT code for the band gap and the permittivities, our DFT code for the step to the valence-band top, and pydefect 0.10.1 for the correction", "known_error": "This sort of defect wasn't checked systematically, but donors' levels deeper than 0.1 eV were 0.3 eV from measured ones on average, and anion vacancies' 0.5 eV; those tests had no host whose gap r²SCAN closes. Any check of this hybrid's levels against measurement, here or in the notes, used r²SCAN's step from the supercell's highest filled level to the valence-band top. None was repeated with the hybrid's own step, which is used here. That step is calculated in our DFT code, and is taken to be the same in VASP."}, "notes": ["Charges from +1 to −5 were calculated, in a supercell of 50 atoms whose images lie 10.3 Å apart. There, at one mean-value k-point, away from Γ, VASP relaxed 40 defect structures with PBEsol, and then, with r²SCAN, the best at each charge that the defect held. A relaxation stops, often at its first step in the second functional, once it is predicted to gain under 4 meV more in the first or 8 meV in the second, and that gain is counted. One that runs out of steps may have up to 50 meV left. The size correction (after Kumagai and Oba) uses a static permittivity of 12 to 20 by axis, from our DFT code's perturbation theory with r²SCAN. That functional gives this crystal next to no gap, so the permittivity is a rough one, from a coarse k-mesh that avoids the points of high symmetry, and with the response to a field in HSE06.", "The values leave out spin–orbit coupling.", "The remaining notes are on the crystal's structure and ground state.", "A real form can lie above another if it is made at high pressure or temperature. DFT can also misrank two forms, as r²SCAN puts rutile above anatase, and hcp Co above bcc.", "r²SCAN puts Cu's and Ag's filled d levels too high, so such a compound's gap is typically 0.6 to 1.1 eV too narrow, and can close."], "caution": "Some of these results are doubtful; see the notes after them.", "structure": {"cell": {"a": 3.387, "b": 14.139, "c": 7.781}, "sites": [["Ag", "4a", 0, 0, 0], ["Ta", "4c", 0, 0.2627, 0.25], ["S", "4c", 0, 0.8962, 0.25], ["S", "8f", 0, 0.3266, 0.5707]], "relaxed_in": "r²SCAN", "starting_structure": "a measured one from the Crystallography Open Database"}, "values": {"host_band_gap_eV": 0.39, "stable_charges": [1, -1], "further_charges_may_be_stable": true, "transition_levels": [{"charges": "+1/-1", "above_valence_band_eV": 0.06, "below_conduction_band_eV": 0.33}]}, "ground_state": {"method": "r²SCAN", "program": "our DFT code", "energy_above_hull_meV_per_atom": 11, "magnetic_order": "none"}, "notes_on_the_results": {"notes": ["VASP then ran HSE06 on two of the defect's structures and on the perfect cell, with the atoms held. Those are the states that were stable in r²SCAN or might become so, and the hybrid hasn't tested any other charge. The valence-band top is the perfect cell's highest level, moved by HSE06's own step from its k-point to the true top, and the gap of 0.4 eV is HSE06's by our DFT code. The step from the perfect cell's highest filled level to the valence-band top is 0.62 eV, by two HSE06 runs in our DFT code on r²SCAN's structures: the perfect supercell at its one k-point, and the crystal's own cell on a k-mesh. Having only one k-point shifts that level, usually downwards through the exact exchange, and counting the step from it cancels that error.", "A hybrid can put a charge's structures and spins in another order than r²SCAN does, and tends to favour bonds between anions. So any other one that r²SCAN had relaxed was to be repeated too, if by r²SCAN's differences of energy it would come within 0.2 eV of being stable in HSE06, within 0.5 eV at a charge that HSE06 hadn't yet run, or within 0.8 eV where it has more such bonds than r²SCAN's choice. That added two runs, at a charge of −1, but none of them changes the stable states.", "As the Fermi level rises through the gap, the defect's charge goes from +1 to −1. (+1/−1) lies 0.06 eV above the valence-band top and 0.33 eV below the conduction-band bottom. It takes more than one electron at once, but there the charge 0 lies 0.04 eV higher by a hydrogen-like estimate, so near that a negative U isn't shown.", "Counting from the valence-band top, the study from r²SCAN's energies, in the same gap, has (+1/−1) at 0.11 eV.", "At a charge of −1, its 8 nearest S (at first 2.53 to 2.65 Å away) move by up to 0.4 Å outwards and 0.4 Å inwards. At a charge of +1, one S atom nearby moves 3.1 Å, into the empty site, and then has 5 S at 2.22 to 2.46 Å.", "At a charge of +1, −1 and −3 at least one starting structure didn't settle, or rearranged the whole cell, and is left out. At a charge of −3 or above, the vacancy's holes can bond the anions around it in many ways. So further starting structures brought those anions together, or moved one towards the empty site. The most promising new structures, if any, were also relaxed in r²SCAN, and count where it finds them clearly lower. A still lower one isn't ruled out.", "At a charge of +1 it has in effect become S on Ta's site beside a vacancy of S. No barrier to that change was calculated, so a plain vacancy may persist, with other levels. Only the nearest neighbours are listed, so longer bonds may be left out.", "The level (+1/−1) lies so near the valence-band top that the charge +1 may not be stable.", "The remaining notes are on the crystal's structure and ground state.", "The crystal lies 11 meV per atom above another structure of this formula, one from our own calculations in space group P-1."]}, "run_times": {"this_property": ["Our DFT code, r²SCAN single point (10 atoms, 60 k-points): 10 s on 4 vCPUs (Intel Xeon).", "Our DFT code, HSE06 single point with band energies, 2 runs (10 atoms, 80 k-points): 31 s (bands at 1 k-point) and 58 s (bands at 6 k-points) on 16 vCPUs (AMD EPYC).", "Our DFT code, HSE06 single point (10 atoms, 80 k-points): 23 s on 16 vCPUs (AMD EPYC).", "Our DFT code, r²SCAN single point with band energies (10 atoms, 108 k-points, bands at 4 k-points): 14 s on 4 vCPUs (Intel Xeon).", "Our DFT code, r²SCAN DFPT permittivity and Born charges with their ground state, stopped by an error (10 atoms, 60 k-points): 3.4 min on 16 vCPUs (Intel Xeon).", "Our DFT code, HSE06 DFPT permittivity and Born charges with their ground state (10 atoms, 60 k-points): 7.6 min on 32 vCPUs (AMD EPYC).", "Our DFT code, r²SCAN DFPT Γ-point phonons with their ground state (10 atoms, 60 k-points): 8.9 min on 16 vCPUs (Intel Xeon).", "pydefect, finite-size charge corrections, 52 runs: 2 to 3 s each on 4 vCPUs, summing to 1.8 min.", "Our DFT code, HSE06 single point of the perfect supercell for the step to the valence-band top (50 atoms, 1 k-point): 15 s on 16 vCPUs (Intel Xeon).", "Our DFT code, HSE06 single point with band edges for the step to the valence-band top (10 atoms, 128 k-points): 16 s on 16 vCPUs (Intel Xeon).", "Its runs, timed or not, include those on the perfect crystal, and the semilocal search for the defect's structures."]}}